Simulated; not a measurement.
{"formula": "Cr2NiIr2", "space_group": "C2/m", "property": "Mössbauer parameters", "of": {"nucleus": "193Ir"}, "method": {"name": "r²SCAN", "program": "dft", "known_error": "These runs use the DFT code's usual PAW data, as the ground state did."}, "notes": ["The hyperfine field rests on the calculated magnetic order, leaves out its orbital and dipolar parts, which can be as large, and isn't given as a value. It has hardly been tested at this nucleus, and may be several times off.", "Spin–orbit coupling is left out, which can move the gradients at and beside Ir. In our tests it moved some heavy elements' by next to nothing, and Bi's in Bi₂Se₃ by over half.", "The gradients are those of the magnetic state, whose order, uneven filling of the orbitals or slight distortion can give a site a gradient or an asymmetry that the structure's symmetry forbids.", "Where the asymmetry is near 1, the signs and Vzz's axis say little.", "The remaining notes are on the crystal's structure and ground state.", "r²SCAN puts the magnetic metals Cr, Fe and Co too low in energy beside many of their compounds, so one that has been made can seem unstable, most of all where that element is among its competing phases.", "r²SCAN can give a metal moments that are too large, or that the real one lacks, and can choose the wrong order."], "structure": {"cell": {"a": 8.244, "b": 3.72, "c": 5.898, "beta": 134.22}, "sites": [["Cr", "4i", 0.4074, 0, 0.6139], ["Ni", "2a", 0, 0, 0], ["Ir", "4i", 0.2039, 0, 0.7974]], "relaxed_in": "r²SCAN", "starting_structure": "a calculated one from the Alexandria database"}, "values": {"sites": {"Ir": {"isomer_shift_mm_per_s": 1.1, "quadrupole_splitting_mm_per_s": -0.67, "Vzz_1e21_V_per_m2": -3.92, "asymmetry": 0.82, "Vzz_axis": "at 70° to its shortest bond (to Cr)", "contact_hyperfine_field_T": null}}}, "ground_state": {"method": "r²SCAN", "program": "dft", "energy_above_hull_meV_per_atom": 107, "magnetic_order": "antiferromagnetic"}, "notes_on_the_results": {"notes": ["The parameters are for atoms at rest. Velocities are for the γ ray of 73 keV. The splitting has the sign of eQVzz, for the ground level's tabulated quadrupole moment Q of +751 mb (Stone, IAEA, INDC(NDS)-0833, 2021).", "At Ir the calculation gives a contact hyperfine field of size 8.5 T.", "By Löwdin's projections in the DFT code, Ir's d orbitals hold 7.96 electrons, and dxy + dx²−y² − (dxz + dyz)/2 − dz² is +0.03, with z along the axis of Vzz. These counts move charge from anions to cations, so they compare only between sites with like neighbours, and to about 0.03 electron. A positive imbalance makes Vzz more positive, but uneven p orbitals, which aren't counted, often outweigh it.", "The isomer shift is against Ir metal, from the density at the nucleus by a straight line that is fitted to the measured shifts of 7 sites. So few sites make the known error itself unsure, and five of them are complex ions, which we calculated in salts of our own choice."]}, "run_times": {"this_property": ["r²SCAN single point with electric field gradients (5 atoms, 6,000 k-points, spin-polarised): 3.7 min on 16 vCPUs (Intel Xeon).", "r²SCAN single point with electric field gradients on a coarser k-mesh as a check (5 atoms, 2,916 k-points, spin-polarised): 66 s on 16 vCPUs (Intel Xeon).", "r²SCAN single point (5 atoms, 1,568 k-points, spin-polarised): 87 s on 16 vCPUs (Intel Xeon).", "Together these used 1.7 vCPU-hours."]}}